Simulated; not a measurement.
{"formula": "TiAuB", "space_group": "Cmcm", "property": "relaxed structure and formation energy", "method": {"name": "r²SCAN", "program": "our DFT code", "known_error": "On alloys and other crystals with few anions or none in our tests, it missed measured formation enthalpies by 0.05 eV per atom and volumes by 1.5% on average. Its competing phases and elements may have used any of our builds. Put on one zero, their energies agreed within 0.13 meV per atom in nine of ten, but about one magnetic run in fifty ended in another state."}, "notes": ["A learned potential took the relaxation's first steps, and DFT finished it. No distortion of lower symmetry was looked for, except any that an order of spins or orbitals brings, so the crystal may be unstable against one.", "The values with spin–orbit coupling rest on a further run, with no atom moved. All the others leave it out. In our tests on six compounds, our DFT code and VASP differed by 0.01 eV per atom on average in the coupling's effect on the formation energy.", "The hull is built from a list of measured and predicted phases of these elements, in the same method. Most of those were relaxed by a learned potential and then loosely by DFT, which in a few left the potential's cell as it was.", "In our tests the cohesive energies of 22 transition metals missed by 0.4 eV per atom on average, and a compound carries its elements' errors in proportion.", "The states at the Fermi level are averaged over about 0.1 eV.", "The formation energy is relative to ω-Ti (lower in r²SCAN than its usual form), fcc Au and α-rhombohedral B.", "Our list of phases has no other structure of this formula, so none was compared."], "structure": {"cell": {"a": 3.36, "b": 14.539, "c": 3.094}, "sites": [["Ti", "4c", 0, 0.0821, 0.25], ["Au", "4c", 0, 0.3078, 0.25], ["B", "4c", 0, 0.471, 0.25]], "relaxed_in": "r²SCAN", "before_relaxation": {"source": "a calculated one from the Alexandria database", "space_group": "Cmcm", "cell": {"a": 3.386, "b": 14.699, "c": 3.1}, "sites": [["Ti", "4c", 0, 0.0812, 0.25], ["Au", "4c", 0, 0.3086, 0.25], ["B", "4c", 0, 0.4713, 0.25]]}}, "values": {"formation_energy_eV_per_atom": -0.719, "energy_above_hull_meV_per_atom": 84, "cohesive_energy_eV_per_atom": 5.48, "band_gap_eV": 0.0, "states_at_fermi_level_per_eV_per_atom": 0.36, "unenhanced_sommerfeld_coefficient_mJ_per_K2_per_mol_of_atoms": 0.85, "density_g_per_cm3": 11.23, "volume_Å3_per_atom": 12.6, "magnetic_order": "none", "formation_energy_with_spin_orbit_eV_per_atom": -0.736, "band_gap_with_spin_orbit_eV": 0.0, "states_at_fermi_level_with_spin_orbit_per_eV_per_atom": 0.36, "dimensions_of_bonding": 3, "is_polar": false, "nearest_neighbours_Å": {"B–B": 1.76, "Ti–B": 2.33, "Au–B": 2.37}, "neighbours": {"Ti": "6 B (2 at 2.33 and 4 at 2.41 Å), 4 Au at 2.79 Å and 6 Ti (2 at 2.85, 2 at 3.09 and 2 at 3.36 Å) [1 more Au at 3.28 Å]", "Au": "1 B at 2.37 Å, 4 Ti at 2.79 Å and 4 Au at 2.84 Å", "B": "2 B at 1.76 Å (123° apart), 6 Ti (2 at 2.33 and 4 at 2.41 Å) and 1 Au at 2.37 Å"}, "lowest_mixture_of_other_formulas": [{"formula": "TiB2", "space_group": "P6/mmm", "share_of_atoms": 0.5, "formation_energy_eV_per_atom": -1.115, "structure_is_from": "the Materials Project"}, {"formula": "TiAu2", "space_group": "Cmcm", "share_of_atoms": 0.5, "formation_energy_eV_per_atom": -0.489, "structure_is_from": "our own calculations"}], "energy_above_that_mixture_meV_per_atom": 84}, "notes_on_the_results": {"notes": ["No lower state came from starting with parallel spins."]}, "run_times": {"relaxation_and_ground_state": ["The learned potential PET-MAD, first guess at the structure, which DFT may not use (6 atoms): 14 s on 4 vCPUs (AMD EPYC).", "Our DFT code, r²SCAN single point, 5 runs (6 atoms): from 6 s (432 k-points, light settings) to 12 s (1,200 k-points) on 4 vCPUs, summing to 45 s.", "Our DFT code, r²SCAN relaxation (6 atoms, 512 k-points, 7 steps): 13 s on 4 vCPUs (Intel Xeon).", "Our DFT code, r²SCAN single point with band energies (6 atoms, 576 k-points, bands at 460 k-points): 7 s on 16 vCPUs (AMD EPYC).", "Our DFT code, r²SCAN single point with density of states (6 atoms, 240 k-points, 1,920-point k-mesh for the density of states): 16 s on 4 vCPUs (AMD EPYC).", "Our DFT code, r²SCAN+SOC single point with density of states (6 atoms, 240 k-points, 1,920-point k-mesh for the density of states): 15 s on 16 vCPUs (AMD EPYC).", "Together these used 12 vCPU-minutes."]}}